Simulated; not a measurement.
{"formula": "Zn2GeSiP4", "space_group": "I-4", "property": "surface energy and band edges", "of": {"face": "(1 0 1)", "terminations": ["P, with Ge at 0.54 Å beneath it as cut", "Zn, with P at 0.65 Å and Zn at 1.21 Å beneath it as cut"]}, "method": {"name": "r²SCAN on a slab", "program": "dft"}, "notes": ["The cut breaks 9.3 Zn–P (2.36 Å) and 3.1 Ge–P (2.33 Å) bonds per nm², for the two new faces together.", "The slab's two sides differ, so its energy and stress are their means, and any pair of numbers is in the order of the terminations.", "The slab is bare and stoichiometric. A learned potential (PET-OMat) chose its cut.", "The remaining notes are on the crystal's structure and ground state.", "The gap in r²SCAN is typically 20 to 30% too narrow, by our tests."], "caution": "Some of these results are doubtful; see the notes after them.", "structure": {"cell": {"a": 5.413, "c": 10.595}, "sites": [["Zn", "2a", 0, 0, 0], ["Zn", "2c", 0, 0.5, 0.25], ["Ge", "2b", 0, 0, 0.5], ["Si", "2d", 0, 0.5, 0.75], ["P", "8g", 0.2395, 0.2563, 0.6277]], "relaxed_in": "r²SCAN", "starting_structure": "a calculated one from the Open Quantum Materials Database", "slab": {"atoms": 40, "thickness_A": 24.1, "surface_cell": {"a": 5.41, "b": 6.54, "gamma": 114.5}}}, "values": {"mean_surface_energy_J_per_m2": null, "ionisation_energy_eV": null, "electron_affinity_eV": null}, "ground_state": {"method": "r²SCAN", "program": "dft", "energy_above_hull_meV_per_atom": 0, "magnetic_order": "none"}, "notes_on_the_results": {"notes": ["As cut, the slab has an electric field inside, from a polar cut or from charge that passes between its sides, and it wasn't relaxed. Another termination of this face needn't have one. Such a field tilts a slab's levels, and makes its energy depend on its thickness. So its figures are unreliable, and none is given as a value."], "on_the_method": {"known_error": "None applies, since it gives no value."}}, "run_times": {"this_property": ["The learned potential PET-OMat, first guess at the structure, which DFT may not use (8 atoms): 14 s on 4 vCPUs (Intel Xeon).", "The learned potential PET-OMat, screening and relaxations of candidate slabs, 3 runs (at most 128 atoms): from 48 s (1 face) to 4.4 min (14 faces) on 16 vCPUs, summing to 6.5 min.", "r²SCAN single point, 28 runs: from 14 s (24 atoms, 16 k-points, cell with vacuum) to 6.7 min (80 atoms, 54 k-points, cell with vacuum) on 16 vCPUs (AMD EPYC), summing to 30 min.", "r²SCAN single point, 8 runs: from 8 s (8 atoms, 112 k-points) to 35 s (16 atoms, 112 k-points) on 4 vCPUs (AMD EPYC), summing to 2.0 min.", "r²SCAN relaxation in a fixed cell, 9 runs (cell with vacuum): from 17 s (24 atoms, 9 k-points, 6 steps) to 3.8 min (80 atoms, 24 k-points, 7 steps) on 16 vCPUs (AMD EPYC), summing to 13 min.", "r²SCAN single point with band energies, 3 runs (cell with vacuum): from 44 s (40 atoms, 16 k-points, bands at 20 k-points) to 1.9 min (64 atoms, 18 k-points, bands at 22 k-points) on 16 vCPUs (AMD EPYC), summing to 4.1 min.", "r²SCAN single point with band energies, 2 runs (8 atoms, bands at 1 k-point): 6 s (5×5×5 k-mesh) and 6 s (4×4×4 k-mesh) on 4 vCPUs (AMD EPYC).", "HSE06 single point with band energies, 2 runs (8 atoms, 5×5×5 k-mesh): 17 s (bands at 1 k-point) and 19 s (bands at 3 k-points) on 16 vCPUs (AMD EPYC).", "HSE06 single point, 4 runs (cell with vacuum): from 1.7 min (24 atoms, 4 k-points) to 35 min (48 atoms, 8 k-points) on 16 vCPUs (AMD EPYC), summing to 74 min.", "Together these used 34 vCPU-hours.", "These runs were for 6 cuts of its faces together."]}}